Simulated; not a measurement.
{"formula": "Cs2Al(NO3)5", "space_group": "P3_121", "property": "band gap", "method": {"name": "HSE06, without phonons or spin–orbit coupling, but for the values that name the coupling", "program": "dft", "known_error": "In our tests on crystals other than halides to which it gave 4 to 6 eV, HSE06 missed 14 measured band gaps by 0.4 eV on average, nearly always too narrow, and 28 edges of absorption by as much, either way."}, "notes": ["The nitrate ion also absorbs light near 4.1 eV, by an excitation within the ion, which a band gap leaves out (in water at 303 nm: Holliman et al., 2017, Sci. Rep. 7, 11105).", "HSE06's band edges were sought on its k-mesh, at points where the ground state's bands lie at or near their edges, and where its own levels pointed to a narrower gap. So a place that symmetry doesn't fix is usually taken from those bands, and is only rough.", "Coordinates of k are in the reciprocal axes of the conventional cell."], "structure": {"cell": {"a": 11.059, "c": 9.954}, "sites": [["Cs", "3a", 0.2959, 0, "1/3"], ["Cs", "3b", 0.4624, 0, "5/6"], ["Al", "3a", 0.6862, 0, "1/3"], ["N", "3a", 0.902, 0, "1/3"], ["N", "6c", 0.0937, 0.749, 0.9406], ["N", "6c", 0.2454, 0.6834, 0.5811], ["O", "3a", 0.0106, 0, "1/3"], ["O", "6c", 0.0293, 0.7042, 0.36], ["O", "6c", 0.088, 0.8815, 0.6009], ["O", "6c", 0.1089, 0.6181, 0.5948], ["O", "6c", 0.1269, 0.7623, 0.8126], ["O", "6c", 0.1882, 0.3777, 0.3534], ["O", "6c", 0.1884, 0.4981, 0.9081], ["O", "6c", 0.2985, 0.61, 0.5742]], "relaxed_in": "r²SCAN", "starting_structure": "a calculated one from the Materials Project"}, "values": {"band_gap_eV": 5.06, "gap_type": "indirect, but nearly direct", "valence_top_at": "near k = (0, 0, 0.1)", "conduction_bottom_at": "H", "least_direct_gap_eV": 5.09, "least_direct_gap_at": "near k = (0, 0, 0.33)", "band_gap_with_spin_orbit_eV": 5.06}, "ground_state": {"method": "r²SCAN", "program": "dft", "energy_above_hull_meV_per_atom": 0, "band_gap_eV": 3.54, "magnetic_order": "none"}, "notes_on_the_results": {"notes": ["Spin–orbit coupling doesn't change the gap in r²SCAN on this structure, and so is taken not to change HSE06's."]}, "run_times": {"this_property": ["HSE06 single point with band energies (69 atoms, 9 k-points, bands at 6 k-points): 80 s on 32 vCPUs (AMD EPYC).", "r²SCAN+SOC single point with band energies (69 atoms, 12 k-points, with a search for the band edges over many further k-points): 4.8 min on 16 vCPUs (AMD EPYC).", "Together these used 2.0 vCPU-hours.", "Of these, the runs added for a study of the band edges with spin–orbit coupling (methods run: r²SCAN+SOC) used 77 vCPU-minutes.", "A calculation may also rest on runs that weren't added for it."]}}